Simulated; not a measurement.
{"property": "XPS core-level shifts at a defect", "host": "monoclinic HfO₂", "formula": "HfO2", "space_group": "P2_1/c", "defect": "In on a site of Hf next to S on a site of O", "symbol": "In_Hf–S_O(-1)", "charge": -1, "series": ["Core-level shifts of S in monoclinic HfO₂", "Core-level shifts of In in monoclinic HfO₂", "Core-level shifts of the host's atoms around a guest on a site of Hf next to S on a site of O in monoclinic HfO₂"], "method": "Every value is calculated by DFT, and not measured, in the plane-wave PAW program VASP 6.6.1. The cell has 144 sites, on a lattice from r²SCAN in our DFT code, with one mean-value k-point, a cutoff of 410 eV and the PAW files Hf_sv_GW, In_d, O and S_GW. The start is the lowest state of this charge in an earlier search of many sites, shapes and spins, in r²SCAN and HSE06. Its relaxation is in the meta-GGA r²SCAN, as a closed shell. That state's bonds, charges and core levels are used to choose at most three atoms, within 5.5 Å of the defect. On that structure, r²SCAN, the screened hybrid HSE06 and the GGA PBEsol give each one's binding energy as the difference of two total energies (ΔSCF), without and with a whole core hole. Its electron leaves the cell, the valence electrons relax, and the atoms and the other core electrons are held. The hole has no spin, and there is no spin–orbit coupling. Such an energy holds a constant of the PAW file, so only its shift is given, from a reference in the same supercell. Our own code aligns each cell with the perfect one by its far atoms' core levels, and takes out the potential of a charged defect's images, as Kumagai and Oba's point charges (Phys. Rev. B 89, 195205) in the crystal's calculated static permittivity. Bader charges are from critic2, with the smooth valence density summed in the whole density's basins, so they can differ from all-electron ones. The warm-ups start from neutral atoms' density, which in a charged cell draws a harmless warning from VASP's mixer (BRMIX).", "definitions": "A positive shift is to a higher binding energy. It's that between two peaks of one sample, with one Fermi level, in the limit of few defects. A defect that moves the Fermi level also moves all the peaks together, which isn't counted. A charged defect's own potential is counted, with no screening by free carriers or by a nearby defect of the other sign. The initial-state part is from the Kohn–Sham core level in the ground state, and the screening part is the rest, which is negative where the electrons screen the hole better than at the reference. The final state is the one that an SCF with a closed shell reached, and there are no satellites, widths or intensities. Few atoms lie beside a dilute defect, so a shift doesn't show that its peak could be seen. A small v is a vacancy.", "lab_check": "This method missed its lab check, whose mark was a mean miss of 25%. On 36 shifts of a host's atom with one or two known bonds changed, r²SCAN's mean miss was 0.63 eV, or 56% of the measured shifts' mean size (59% in HSE06 and 52% in PBEsol). Of the 34 that were measured at 0.3 eV or more, it gave 33 the right sign and 1 almost no shift, but it gave the smaller shift of Si–H in silicon the wrong sign. All are lines of O, C, Si, Ge or As, so no metal's line was checked, and none was measured at a lone defect in a bulk crystal. They are of the same bond at a surface, at an interface or in a film, where its strain, screening and charge differ. Our shift was too large in 13 of the 14 where our defect was charged (mostly O–H), and too small in 15 of the 22 where it was neutral. On 6 shifts between two forms of a guest, mostly in heavily doped or implanted samples, r²SCAN's mean miss was 2.55 eV (89%), with every sign right. Most of that miss is from two shifts in SiO₂ between forms of opposite charge, which it made about 2.5 times too large.", "known_error": "In our tests in r²SCAN, a cell about twice as large moved 35 shifts at 16 charged defects by a mean 0.02 eV (1.5% of their mean size) and at most 0.08, and 12 shifts at 6 neutral ones by a mean 0.04 eV (6%) and at most 0.15, at a deep defect in silicon. A cutoff of 600 eV with harder PAW files for the light elements moved 20 shifts by a mean 0.01 eV (0.7%). Like atoms' core levels in the perfect cells differ by up to 0.04 eV, and mostly by under 0.01, so a shift of under 0.1 eV means little. Searching 61 defects again, with three times the random moves, found a lower state at 7 of their 183 stable charges (4%).", "notes": ["A list of an atom's neighbours stops at twelve or fourteen, and may skip mere contacts, so more atoms can lie within its range of lengths.", "In our tests on a few gas molecules, the frozen core of this PAW file for S made S 2p shifts about 6% larger than all-electron ΔSCF's in PySCF.", "In our tests on a few gas molecules, this PAW file for Hf, with its frozen core, made Hf 4f shifts from the HfO₂ molecule's line about 0.3 eV (19%) larger than all-electron ΔSCF's in PySCF."], "lines": [{"line": "S 2p", "atom": "S1", "which": "the defect's own S", "neighbours_in_r²SCAN": "1 In at 2.32 Å, 4 Hf at 2.41 to 3.10 Å and 6 O at 2.71 to 2.93 Å", "Bader_charge_in_r²SCAN_e": -1.05, "against": "the line of S_O(0) in the same crystal", "shift_eV": {"r²SCAN": -0.03, "HSE06": -0.04, "PBEsol": -0.01}, "agreement_between_methods": "The three methods agree that it's within 0.1 eV of zero. They span 0.03 eV.", "parts_in_r²SCAN_eV": {"initial_state": 0.05, "screening": -0.08}, "alignment_and_images_included_in_r²SCAN_eV": -0.17, "reference_sites_in_r²SCAN": [{"neighbours": "5 Hf at 2.37 to 3.18 Å and 8 O at 2.68 to 3.00 Å", "Bader_charge_e": -1.11}]}, {"line": "In 3d", "atom": "In2", "which": "the defect's own In", "neighbours_in_r²SCAN": "5 O at 2.08 to 2.35 Å and 1 S at 2.32 Å", "Bader_charge_in_r²SCAN_e": 1.86, "against": "the line of In_Hf(-1) in the same crystal", "shift_eV": {"r²SCAN": -0.06, "HSE06": -0.06, "PBEsol": -0.05}, "agreement_between_methods": "The three methods agree that it's within 0.1 eV of zero. They span 0.01 eV.", "parts_in_r²SCAN_eV": {"initial_state": 0.15, "screening": -0.21}, "alignment_and_images_included_in_r²SCAN_eV": 0.08, "reference_sites_in_r²SCAN": [{"neighbours": "7 O at 2.10 to 2.39 Å", "Bader_charge_e": 2.01}]}, {"line": "Hf 4f", "atom": "Hf9", "which": "the Hf whose bonds the defect changes most, or one of several such, which is on or near a site of its own, 2.5 Å from the nearest part of the defect", "neighbours_in_r²SCAN": "6 O at 2.04 to 2.27 Å and 1 S at 2.53 Å", "Bader_charge_in_r²SCAN_e": 2.58, "against": "the line of Hf in the perfect crystal", "shift_eV": {"r²SCAN": -0.34, "HSE06": -0.34, "PBEsol": -0.32}, "agreement_between_methods": "The three methods agree on the sign. They span 0.02 eV, or 6% of their mean size.", "parts_in_r²SCAN_eV": {"initial_state": -0.19, "screening": -0.15}, "alignment_and_images_included_in_r²SCAN_eV": -0.09, "reference_sites_in_r²SCAN": [{"neighbours": "7 O at 2.04 to 2.25 Å", "Bader_charge_e": 2.65}]}], "structure_in_r²SCAN": {"shape": "One S lies 0.66 Å from a 3-fold site of O, with 1 In at 2.32 Å, 3 Hf at 2.41 to 3.07 Å and 8 O at 2.71 to 3.06 Å. One In lies 0.34 Å from a 7-fold site of Hf, with 5 O at 2.08 to 2.35 Å and 1 S at 2.32 Å. Those two atoms are 2.32 Å apart. The site of O that holds S is of kind 2 of 2, which has 3 Hf at 2.04 to 2.14 Å in the perfect crystal.", "largest_force_eV_per_Å": 0.03, "triplet_above_the_closed_shell_at_this_structure_and_k_point_eV": 4.24, "nearest_and_most_shifted_atoms": {"columns": "atom, x, y and z (Å from the defect's middle), Bader charge (e), and initial-state shift (eV; Hf 4f, In 3d, O 1s and S 2p) from its own site in the perfect crystal, or for one of the defect's own atoms from its reference", "rows": ["S1 0.451 -1.055 -0.175 -1.05 +0.05", "In2 -0.451 1.055 0.176 +1.86 +0.15", "O3 1.434 1.899 0.406 -1.28 -0.31", "O4 -1.590 2.426 1.293 -1.33 -0.04", "O5 -1.130 2.266 -1.411 -1.33 -0.12", "O6 0.246 0.320 2.297 -1.29 -0.63", "O7 -2.103 -0.351 1.083 -1.35 -0.60", "Hf8 2.686 -1.932 -0.369 +2.55 -0.17", "Hf9 -0.010 -1.451 -2.629 +2.58 -0.19", "O10 1.467 -3.529 0.247 -1.29 -0.23", "O11 -1.672 -0.397 -1.782 -1.33 -0.72", "O12 -1.082 -3.058 -1.432 -1.35 -0.29", "O13 1.792 -2.471 -2.278 -1.31 -0.17", "O14 -1.471 -2.904 1.227 -1.35 -0.31", "O15 3.180 -0.396 1.044 -1.35 -0.12", "Hf16 -0.812 -1.364 2.606 +2.63 -0.20", "Hf17 -2.206 1.163 -3.009 +2.64 -0.31", "O18 3.713 2.303 1.249 -1.36 -0.32", "O19 -3.394 -2.525 -2.288 -1.29 -0.34"]}, "references": {"In_Hf(-1)": "One In lies on a 7-fold site of Hf, with 7 O at 2.10 to 2.39 Å.", "S_O(0)": "One S lies 0.70 Å from a 3-fold site of O, with 4 Hf at 2.37 to 3.05 Å and 8 O at 2.68 to 3.00 Å. The site of O that holds S is of kind 2 of 2, which has 3 Hf at 2.04 to 2.14 Å in the perfect crystal."}, "primitive_cell_Å": ["5.1136 0.0000 -0.0068", "0.0000 5.1816 0.0000", "-0.8647 0.0000 5.2237"], "supercell_matrix": [[-1, 2, -1], [1, 2, 1], [2, -1, -1]], "nearest_image_Å": 12.4}, "run_times": ["r²SCAN relaxation in VASP, with core levels and a triplet's single point, 3 runs (144 atoms): 564 to 991 s each on 16 vCPUs (AMD EPYC, Intel Xeon).", "r²SCAN relaxation of the perfect cell in VASP, with core levels and Bader charges (144 atoms): 341 s on 16 vCPUs (AMD EPYC).", "r²SCAN single point in VASP, and its Bader charges in critic2, 4 runs (144 atoms): 269 to 371 s each on 16 vCPUs (AMD EPYC).", "r²SCAN single points without a core hole and with each, in VASP, from a semilocal warm-up, 5 runs (144 atoms): 305 to 990 s each on 16 vCPUs (AMD EPYC, Intel Xeon).", "HSE06 single point without a core hole, in VASP, from a semilocal warm-up, 4 runs (144 atoms): 1,096 to 1,680 s each on 16 vCPUs (AMD EPYC, Intel Xeon).", "HSE06 single point with a core hole, in VASP, from a semilocal warm-up, 8 runs (144 atoms): 1,254 to 2,076 s each on 16 vCPUs (AMD EPYC, Intel Xeon).", "PBEsol single points without a core hole and with each, in VASP, from a semilocal warm-up, 5 runs (144 atoms): 185 to 618 s each on 16 vCPUs (AMD EPYC, Intel Xeon).", "PBEsol single point without a core hole, in VASP, from a semilocal warm-up (144 atoms): 222 s on 16 vCPUs (AMD EPYC)."]}